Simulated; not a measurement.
{"formula": "FeClF", "space_group": "P4_2/mmc", "property": "electric field gradients and quadrupole couplings", "method": {"name": "r²SCAN+U (U = 2.5 eV on Fe)", "program": "dft", "known_error": "In our tests on 74 crystals, none a known magnet or with a U, 83 quadrupole couplings lay typically 10% from the measured ones, but small ones can be far off, and in four salts with nearly degenerate d orbitals Fe's Mössbauer splittings were mostly 1.6 to 3 times too large."}, "notes": ["The gradients are for atoms at rest. Vzz is the tensor's principal value of largest size. A coupling is the size of eQVzz/h, for the isotope's tabulated quadrupole moment Q (Stone, IAEA, INDC(NDS)-0833, 2021).", "The gradients are those of the magnetic state, whose order, uneven filling of the orbitals or slight distortion can give a site a gradient or an asymmetry that the structure's symmetry forbids. Where it makes a site's atoms differ, the largest is given. An NQR line leaves out the hyperfine field of that order, which would split it.", "The remaining notes are on the crystal's structure and ground state.", "In our tests on five chlorides and bromides, the gap in r²SCAN with a U was up to 1.5 eV too narrow. We have tested no fluoride, whose gap may be several eV too narrow.", "r²SCAN+U can choose the wrong magnetic order, or give one to a crystal that really has none."], "caution": "The crystal's structure or ground state is in some doubt; see the notes after the results.", "structure": {"cell": {"a": 3.857, "c": 6.851}, "sites": [["Fe", "2c", 0, 0.5, 0], ["Cl", "2e", 0, 0, 0.25], ["F", "2b", 0.5, 0.5, 0]], "relaxed_in": "r²SCAN+U (U = 2.5 eV on Fe)", "starting_structure": "a guess, made by putting other elements into another crystal's structure, and relaxing or resizing it with learned potentials"}, "values": {"sites": {"Fe": {"Vzz_1e21_V_per_m2": 11.5, "asymmetry": 0.05}, "Cl": {"Vzz_1e21_V_per_m2": 1.69, "asymmetry": 0.0, "Vzz_axis": "along c", "isotope": "35Cl", "quadrupole_coupling_size_MHz": 3.34, "highest_NQR_line_MHz": 1.67}, "F": {"Vzz_1e21_V_per_m2": 10.5, "asymmetry": 0.01}}}, "ground_state": {"method": "r²SCAN+U", "program": "dft", "energy_above_hull_meV_per_atom": 0, "magnetic_order": "antiferromagnetic"}, "notes_on_the_results": {"notes": ["By Löwdin's projections, Cl's p orbital along the axis of Vzz holds 1.86 electrons, and the two across it 1.89 each on average. These counts move charge from anions to cations, so they compare only between sites with like neighbours, and to about 0.03 electron. In our tests an imbalance of under 0.2 electron followed the gradient poorly.", "The remaining notes are on the crystal's structure and ground state.", "The electrons with a U may settle in several states, and this is the lowest that a search found in this cell."]}, "run_times": {"this_property": ["r²SCAN+U single point with electric field gradients (24 atoms, 5×5×5 k-mesh, spin-polarised): 28 s on 16 vCPUs (Intel Xeon).", "r²SCAN+U single point (24 atoms, 5×5×5 k-mesh, spin-polarised): 15 s on 16 vCPUs (AMD EPYC).", "Together these used 11 vCPU-minutes."]}}